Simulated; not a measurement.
{"formula": "Mg2WMoO6", "space_group": "P2_1/c", "property": "magnetic ordering temperature, exchange couplings and magnons", "method": {"name": "r²SCAN+U (U = 3 eV on W and 2.7 eV on Mo) fit to collinear orders' energies, with a classical Monte Carlo", "program": "The DFT code and UppASD 6.0.2", "known_error": "On oxides and fluorides with a U it was mostly too low, and came within a quarter of the measured ordering temperature for 7 of 9 in our first test but only 1 of 11 in a second, where it gave 0.1 to 2 times the measured one, and it was far too high for a ferromagnetic iodide."}, "notes": ["The couplings are from the energies of collinear orders, with the relaxed crystal held. 24 runs were made, in cells of up to 40 atoms. The k-meshes have 24 to 48 points.", "The Curie–Weiss temperature is much rougher than an ordering temperature, and can have the wrong sign where couplings compete.", "A coupling's neighbours are the number of such pairs that an atom of its first site has, on average.", "With a U the couplings and magnons may still be too strong. Classical spins order too low, which can hide that in the temperature.", "The values leave out spin–orbit coupling.", "The remaining notes are on the crystal's structure and ground state.", "The gap in r²SCAN+U may be too narrow, but a U on Mo or W can also open a gap in a crystal that is really a metal.", "The magnetic orders were compared without spin–orbit coupling, which is strong on W, and can change which is lowest.", "r²SCAN+U can choose the wrong magnetic order, or give one to a crystal that really has none."], "caution": "The crystal's structure or ground state is in some doubt; see the notes after the results.", "structure": {"cell": {"a": 5.242, "b": 5.377, "c": 9.264, "beta": 124.12}, "sites": [["Mg", "4e", 0.2685, 0.0354, 0.7583], ["W", "2a", 0, 0, 0], ["Mo", "2d", 0.5, 0, 0.5], ["O", "4e", 0.081, 0.1844, 0.4189], ["O", "4e", 0.2612, 0.6618, 0.4444], ["O", "4e", 0.3674, 0.098, 0.2407]], "relaxed_in": "r²SCAN+U (U = 3 eV on W and 2.7 eV on Mo)", "starting_structure": "a calculated one from the Alexandria database"}, "values": {"curie_temperature_K": 89, "mean_field_temperature_K": 130, "curie_weiss_temperature_K": 81, "model_keeps_the_order": true, "magnon_bandwidth_meV": 89, "spin_wave_stiffness_meV_Å2": 70, "exchange_stiffness_pJ_per_m": 1.0, "mean_spins_with_what_they_induce_μB": {"W": 1.0, "Mo": 3.0}, "chief_couplings": [{"pair": "W–Mo", "distance_Å": 3.75, "neighbours": 2, "J_meV": 6.97}, {"pair": "W–Mo", "distance_Å": 3.75, "neighbours": 2, "J_meV": 6.87}, {"pair": "W–Mo", "distance_Å": 3.83, "neighbours": 2, "J_meV": 2.87}, {"pair": "Mo–Mo", "distance_Å": 5.24, "neighbours": 2, "J_meV": 0.8}, {"pair": "Mo–Mo", "distance_Å": 5.38, "neighbours": 2, "J_meV": 0.63}, {"pair": "Mo–Mo", "distance_Å": 5.38, "neighbours": 4, "J_meV": -0.17}, {"pair": "Mo–Mo", "distance_Å": 7.51, "neighbours": 2, "J_meV": -0.56}, {"pair": "W–W", "distance_Å": 5.36, "neighbours": 4, "J_meV": 0.17}, {"pair": "W–W", "distance_Å": 5.38, "neighbours": 4, "J_meV": 0.14}, {"pair": "W–W", "distance_Å": 7.51, "neighbours": 2, "J_meV": -0.91}]}, "ground_state": {"method": "r²SCAN+U", "program": "dft", "energy_above_hull_meV_per_atom": 83, "magnetic_order": "ferromagnetic"}, "notes_on_the_results": {"notes": ["They are fitted to E = −Σ J e·e over pairs of unit vectors, so a positive J favours parallel spins. There are 15 couplings, out to 7.5 Å, which take in those of longer bonds. Of the couplings, 5 are too small to tell from none, and taken as none. The fit has no separate term for 4 bonds within that reach, the shortest at 6.51 Å, so their couplings are either missing or taken in by others. The fit misses the energies by 0.08 meV per spin, where those energies span 33 meV per spin.", "All of one atom's couplings add up to: W +32.8, Mo +34.5 meV.", "In the model this order is stable against every small turn, so no spiral, canting or other order lies lower.", "The magnons are from linear spin-wave theory without anisotropy. Their stiffness is the geometric mean of three principal values that run from 44 to 89 meV Å².", "With the same couplings, quantum spins that all had one S would have mean-field and Curie–Weiss temperatures (S + 1)/S times as large as these classical ones. But the model's moments differ in size, and if the real spins do too, no such factor holds.", "The remaining notes are on the crystal's structure and ground state.", "Another structure of this formula, one from the Materials Project in space group P1, lies 24 meV per atom below the crystal.", "The lowest calculated mixture of competing phases rests on the fitted energy of W, with which that metal's compounds are usually off by 0.1 eV for each of its atoms, and seldom by over 0.3. Alloys and other metal-rich compounds of W are left out in r²SCAN+U, and one of them might lower the mixture."]}, "run_times": {"this_property": ["r²SCAN+U single point, 22 runs (spin-polarised): from 11 s (20 atoms, 48 k-points) to 43 s (40 atoms, 24 k-points) on 16 vCPUs, summing to 7.2 min.", "r²SCAN+U single point, 2 runs (20 atoms, 48 k-points, spin-polarised): 26 to 32 s each on 4 vCPUs (Intel Xeon).", "UppASD, classical Heisenberg Monte Carlo temperature scan with the model's ground state and spin waves (4 spins and 32 couplings per cell, supercells of some thousands of spins): 18 s on 16 vCPUs (AMD EPYC).", "Together these used 2.1 vCPU-hours."]}}